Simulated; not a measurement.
{"formula": "MgMnP2O7", "space_group": "C2", "property": "band gap and magnetic moments under pressure", "method": {"name": "r²SCAN+U (U = 1.7 eV on Mn), from cells of slightly less and more volume with the shape and atoms relaxed, at 0 K", "program": "dft", "known_error": "In our tests of r²SCAN on nine mostly stiff crystals without moments, the gap's dE/d ln V was on average 1.0 eV from the measured one and its dE/dP 7 meV per GPa, though a soft crystal's error per GPa can be many times that, and those tests say nothing of a magnet's slopes."}, "notes": ["The remaining notes are on the crystal's structure and ground state.", "In our tests on oxides of divalent Mn or Ni, the gap in r²SCAN with a U was mostly too narrow, by up to 1.8 eV.", "r²SCAN+U can choose the wrong magnetic order, or give one to a crystal that really has none."], "caution": "Some of these results are doubtful; see the notes after them.", "values": {"gap_slope_with_pressure_meV_per_GPa": 5.3, "gap_slope_with_log_volume_eV": -0.66, "least_direct_gap_slope_with_log_volume_eV": -0.67, "log_moment_slope_with_log_volume": 0.02, "hydrostatic_bulk_modulus_GPa": 124}, "structure": {"cell": {"a": 6.549, "b": 8.401, "c": 4.522, "beta": 102.93}, "sites": [["Mg", "2a", 0, 0, 0], ["Mn", "2a", 0, 0.3806, 0], ["P", "4c", 0.2156, 0.6793, 0.4088], ["O", "2b", 0, 0.6387, 0.5], ["O", "4c", 0.1258, 0.1858, 0.2889], ["O", "4c", 0.201, 0.8343, 0.2351], ["O", "4c", 0.2448, 0.5359, 0.2141]], "relaxed_in": "r²SCAN+U (U = 1.7 eV on Mn)", "starting_structure": "a calculated one from the Materials Project"}, "ground_state": {"method": "r²SCAN+U", "program": "dft", "energy_above_hull_meV_per_atom": 0, "band_gap_eV": 4.63, "magnetic_order": "antiferromagnetic"}, "notes_on_the_results": {"notes": ["With 2% less and more volume (steps of 0.02 in ln V), and the shape and atoms relaxed, in the same magnetic order, the pressure changes by +2.60 and −2.37 GPa, which is a bulk modulus of 124 GPa. Each 1% of volume changes a by 0.35%, b by 0.39% and c by 0.31%, and the angles too.", "The r²SCAN+U gap changes by +11 meV when squeezed and by −16 meV when stretched, so dE/d ln V is −0.66 eV and dE/dP is 5.3 meV per GPa.", "The gap stays direct, so the least direct gap has nearly the same slope.", "The integral of the spin density's size, which is 0.45 μB per atom, changes by −0.04% when squeezed and by +0.04% when stretched, so d ln m/d ln V is 0.02.", "A slope of under 1 eV in the volume is within the method's error, so even its sign is unsure."]}, "run_times": {"this_property": ["r²SCAN+U relaxation in a fixed cell, 7 runs (22 atoms, 144 k-points, spin-polarised): from 27 s (3 steps) to 53 s (5 steps) on 16 vCPUs (AMD EPYC), summing to 5.0 min.", "r²SCAN+U single point with band energies, 3 runs (22 atoms, 144 k-points, spin-polarised): from 25 s (bands at 52 k-points) to 38 s (bands at 53 k-points) on 16 vCPUs (AMD EPYC), summing to 91 s.", "Together these used 1.7 vCPU-hours."]}}